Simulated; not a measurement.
{"formula": "Rb2WS4", "space_group": "Pnma", "property": "phonon spectrum", "method": {"name": "harmonic phonons by finite displacements in r²SCAN+rVV10", "program": "The DFT code for the forces and phonopy 4.13 for the interpolation, with our own scripts for the force constants and sums", "known_error": "In our tests of r²SCAN on insulators without moments, the highest optical frequency at Γ, without any longitudinal shift, was typically 1.3% from the measured one (91 crystals) and the entropy at 298 K 1.2% (62), with nine in ten within about 6 and 4%, but one soft polar mode was 30% too low."}, "notes": ["The force constants are from frozen waves at 8 distinct wavevectors, on a superlattice that is at least 13 Å across.", "The LO–TO splitting is from Born charges and ε∞ found by perturbation theory with r²SCAN.", "The optical frequencies at Γ are without the shift of the longitudinal modes.", "The sums over the modes are given whether or not the crystal survives to each temperature, and leave out anharmonicity and thermal expansion.", "An instability between the calculated wavevectors could be missed, as could a weak one to a uniform strain.", "The Debye temperature is that of a Debye spectrum with the same mean frequency, and can lie far from the usual one, which rests on the sound waves.", "The dispersion's lines are in the reciprocal axes of the conventional cell, and run from Γ up to the wave that doubles the primitive cell. A point with * is interpolated, which is least sure for the lowest branches, and can make a real mode imaginary. At ζ = 0 the longitudinal modes have their shift for that direction.", "Wavevectors q are in the reciprocal axes of the conventional cell.", "The values leave out spin–orbit coupling.", "The remaining notes are on the crystal's structure and ground state.", "The gap in r²SCAN+rVV10 is typically 20 to 30% too narrow, by our tests."], "values": {"has_imaginary_modes": false, "highest_frequency_cm-1": 499, "optical_frequencies_at_gamma_cm-1": [25, 29, 32, 32, 37, 39, 43, 46, 47, 51, 54, 54, 55, 59, 59, 59, 62, 63, 67, 68, 68, 69, 70, 72, 72, 72, 72, 73, 75, 76, 78, 78, 83, 88, 89, 90, 90, 92, 93, 95, 98, 105, 108, 110, 113, 177, 178, 178, 180, 180, 181, 181, 181, 181, 182, 182, 182, 184, 186, 186, 188, 196, 197, 197, 197, 458, 464, 465, 465, 468, 468, 468, 470, 470, 475, 479, 491, 495, 495, 497, 497], "highest_longitudinal_frequency_at_gamma_cm-1": 499, "frequencies_at_zone_boundary_cm-1": {"q = (0, 0, 1/2)": [18, 18, 21, 21, 33, 33, 37, 37, 38, 38, 48, 48, 49, 49, 51, 51, 57, 57, 63, 63, 64, 64, 68, 68, 68, 68, 73, 73, 74, 74, 75, 75, 79, 79, 82, 82, 86, 86, 89, 89, 94, 94, 101, 101, 106, 106, 112, 112, 178, 178, 179, 179, 180, 180, 181, 181, 182, 182, 182, 182, 184, 184, 188, 188, 196, 196, 197, 197, 459, 459, 465, 465, 468, 468, 470, 470, 476, 476, 492, 492, 496, 496, 497, 497], "q = (1/2, 0, 0)": [25, 25, 26, 26, 31, 31, 44, 44, 45, 45, 46, 46, 53, 53, 54, 54, 57, 57, 60, 60, 66, 66, 66, 66, 66, 66, 68, 68, 74, 74, 75, 75, 79, 79, 81, 81, 88, 88, 89, 89, 94, 94, 94, 94, 108, 108, 114, 114, 177, 177, 179, 179, 180, 180, 181, 181, 182, 182, 182, 182, 185, 185, 188, 188, 197, 197, 198, 198, 464, 464, 468, 468, 469, 469, 469, 469, 476, 476, 487, 487, 496, 496, 498, 498], "q = (1/2, 0, 1/2)": [28, 28, 29, 29, 33, 33, 34, 34, 49, 49, 49, 49, 50, 50, 51, 51, 60, 60, 62, 62, 64, 64, 66, 66, 67, 67, 68, 68, 76, 76, 77, 77, 77, 77, 80, 80, 89, 89, 91, 91, 92, 92, 94, 94, 107, 107, 112, 112, 178, 178, 179, 179, 180, 180, 181, 181, 182, 182, 182, 182, 185, 185, 188, 188, 196, 196, 197, 197, 463, 463, 465, 465, 469, 469, 469, 469, 480, 480, 486, 486, 496, 496, 497, 497], "q = (0, 1/2, 0)": [31, 31, 34, 34, 39, 39, 42, 42, 49, 49, 50, 50, 54, 54, 59, 59, 61, 61, 63, 63, 66, 66, 66, 66, 67, 67, 70, 70, 77, 77, 78, 78, 78, 78, 80, 80, 87, 87, 93, 93, 100, 100, 102, 102, 114, 114, 117, 117, 177, 177, 177, 177, 181, 181, 181, 181, 181, 181, 183, 183, 186, 186, 186, 186, 191, 191, 191, 191, 459, 459, 464, 464, 467, 467, 471, 471, 484, 484, 492, 492, 492, 492, 495, 495], "q = (0, 1/2, 1/2)": [33, 33, 37, 37, 41, 41, 44, 44, 45, 45, 47, 47, 54, 54, 60, 60, 63, 63, 63, 63, 64, 64, 65, 65, 68, 68, 72, 72, 74, 74, 76, 76, 77, 77, 81, 81, 87, 87, 93, 93, 101, 101, 104, 104, 114, 114, 117, 117, 176, 176, 176, 176, 181, 181, 181, 181, 182, 182, 183, 183, 185, 185, 187, 187, 190, 190, 191, 191, 459, 459, 462, 462, 468, 468, 471, 471, 484, 484, 492, 492, 492, 492, 495, 495], "q = (1/2, 1/2, 1/2)": [41, 41, 41, 41, 43, 43, 43, 43, 49, 49, 49, 49, 53, 53, 53, 53, 61, 61, 61, 61, 68, 68, 68, 68, 71, 71, 71, 71, 74, 74, 74, 74, 79, 79, 79, 79, 91, 91, 91, 91, 98, 98, 98, 98, 116, 116, 116, 116, 176, 176, 176, 176, 181, 181, 181, 181, 183, 183, 183, 183, 186, 186, 186, 186, 190, 190, 190, 190, 462, 462, 462, 462, 469, 469, 469, 469, 489, 489, 489, 489, 492, 492, 492, 492], "q = (1/2, 1/2, 0)": [41, 41, 41, 41, 42, 42, 42, 42, 51, 51, 51, 51, 54, 54, 54, 54, 61, 61, 61, 61, 67, 67, 67, 67, 71, 71, 71, 71, 75, 75, 75, 75, 78, 78, 78, 78, 90, 90, 90, 90, 98, 98, 98, 98, 116, 116, 116, 116, 177, 177, 177, 177, 181, 181, 181, 181, 182, 182, 182, 182, 186, 186, 186, 186, 190, 190, 190, 190, 461, 461, 461, 461, 470, 470, 470, 470, 489, 489, 489, 489, 492, 492, 492, 492]}, "dispersion_cm-1": {"(ζ, 0, 0)": {"ζ = 0": [0, 0, 0, 25, 29, 32, 32, 37, 39, 43, 46, 47, 51, 54, 55, 55, 59, 59, 59, 62, 63, 67, 68, 68, 69, 70, 72, 72, 72, 72, 73, 76, 78, 78, 79, 83, 88, 89, 90, 92, 93, 95, 96, 98, 105, 110, 113, 114, 177, 178, 178, 180, 180, 181, 181, 181, 181, 182, 182, 182, 185, 186, 187, 188, 196, 197, 197, 198, 464, 465, 465, 468, 468, 468, 470, 470, 475, 479, 479, 492, 495, 495, 497, 499], "ζ = 1/4*": [13, 14, 26, 29, 30, 32, 35, 37, 43, 44, 45, 47, 53, 53, 54, 55, 57, 59, 62, 63, 64, 65, 66, 66, 67, 69, 69, 72, 73, 75, 75, 75, 76, 79, 81, 81, 87, 88, 91, 91, 92, 94, 94, 97, 106, 110, 114, 114, 177, 177, 179, 180, 180, 181, 181, 181, 182, 182, 182, 182, 185, 185, 187, 188, 196, 197, 197, 198, 464, 464, 465, 468, 468, 470, 470, 470, 473, 478, 482, 491, 495, 496, 497, 499], "ζ = 1/2": [25, 25, 26, 26, 31, 31, 44, 44, 45, 45, 46, 46, 53, 53, 54, 54, 57, 57, 60, 60, 66, 66, 66, 66, 66, 66, 68, 68, 74, 74, 75, 75, 79, 79, 81, 81, 88, 88, 89, 89, 94, 94, 94, 94, 108, 108, 114, 114, 177, 177, 179, 179, 180, 180, 181, 181, 182, 182, 182, 182, 185, 185, 188, 188, 197, 197, 198, 198, 464, 464, 468, 468, 469, 469, 469, 469, 476, 476, 487, 487, 496, 496, 498, 498]}, "(0, ζ, 0)": {"ζ = 0": [0, 0, 0, 25, 29, 32, 32, 37, 39, 43, 47, 47, 51, 54, 54, 55, 59, 59, 59, 62, 63, 67, 68, 68, 69, 70, 72, 72, 72, 72, 73, 75, 78, 78, 83, 88, 88, 89, 90, 90, 93, 95, 97, 98, 105, 108, 110, 113, 177, 178, 179, 180, 180, 181, 181, 181, 181, 182, 182, 182, 184, 186, 187, 188, 196, 197, 197, 197, 458, 464, 465, 465, 468, 468, 470, 470, 475, 479, 491, 491, 495, 495, 497, 497], "ζ = 1/4*": [17, 18, 28, 33, 35, 37, 41, 44, 46, 47, 50, 51, 54, 54, 55, 56, 57, 59, 61, 62, 63, 64, 67, 67, 68, 69, 69, 71, 74, 75, 75, 76, 79, 79, 80, 87, 88, 88, 89, 91, 98, 99, 100, 100, 108, 111, 112, 112, 178, 179, 179, 179, 180, 180, 180, 181, 181, 182, 183, 183, 185, 186, 186, 187, 193, 194, 194, 194, 457, 462, 465, 465, 465, 469, 471, 472, 478, 480, 491, 492, 494, 495, 495, 496], "ζ = 1/2": [31, 31, 34, 34, 39, 39, 42, 42, 49, 49, 50, 50, 54, 54, 59, 59, 61, 61, 63, 63, 66, 66, 66, 66, 67, 67, 70, 70, 77, 77, 78, 78, 78, 78, 80, 80, 87, 87, 93, 93, 100, 100, 102, 102, 114, 114, 117, 117, 177, 177, 177, 177, 181, 181, 181, 181, 181, 181, 183, 183, 186, 186, 186, 186, 191, 191, 191, 191, 459, 459, 464, 464, 467, 467, 471, 471, 484, 484, 492, 492, 492, 492, 495, 495]}, "(0, 0, ζ)": {"ζ = 0": [0, 0, 0, 25, 29, 32, 32, 37, 39, 43, 46, 47, 51, 54, 54, 55, 59, 59, 62, 62, 63, 67, 68, 68, 69, 70, 72, 72, 72, 73, 75, 76, 76, 78, 82, 83, 88, 89, 90, 90, 92, 93, 95, 102, 108, 110, 110, 113, 177, 178, 178, 180, 180, 181, 181, 181, 181, 182, 182, 182, 184, 186, 187, 188, 196, 197, 197, 197, 458, 464, 465, 465, 468, 468, 469, 470, 470, 479, 491, 493, 495, 497, 497, 497], "ζ = 1/4*": [9, 11, 20, 25, 26, 31, 35, 36, 38, 45, 48, 48, 49, 52, 52, 54, 58, 59, 60, 63, 64, 66, 67, 68, 69, 70, 71, 73, 73, 74, 76, 76, 76, 80, 81, 82, 87, 88, 89, 90, 92, 94, 97, 102, 107, 108, 111, 113, 177, 178, 178, 180, 180, 180, 181, 181, 182, 182, 182, 182, 184, 186, 187, 188, 196, 197, 197, 197, 458, 462, 465, 465, 468, 468, 470, 470, 472, 478, 492, 492, 496, 496, 497, 497], "ζ = 1/2": [18, 18, 21, 21, 33, 33, 37, 37, 38, 38, 48, 48, 49, 49, 51, 51, 57, 57, 63, 63, 64, 64, 68, 68, 68, 68, 73, 73, 74, 74, 75, 75, 79, 79, 82, 82, 86, 86, 89, 89, 94, 94, 101, 101, 106, 106, 112, 112, 178, 178, 179, 179, 180, 180, 181, 181, 182, 182, 182, 182, 184, 184, 188, 188, 196, 196, 197, 197, 459, 459, 465, 465, 468, 468, 470, 470, 476, 476, 492, 492, 496, 496, 497, 497]}}, "density_of_states": {"bin_width_cm-1": 25, "percent_of_modes": [1, 13, 22, 16, 6, 0, 0, 24, 0, 0, 0, 0, 0, 0, 0, 0, 0, 0, 10, 9]}, "mean_frequency_cm-1": 174, "mean_frequency_by_element_cm-1": {"Rb": 70, "W": 160, "S": 230}, "debye_temperature_of_the_mean_frequency_K": 334, "widest_gap_cm-1": 259, "branch_groups": [{"branches": 48, "range_cm-1": [0, 117], "kinetic_energy_percent": {"Rb": 50, "S": 34, "W": 16}}, {"branches": 20, "range_cm-1": [176, 198], "kinetic_energy_percent": {"S": 89}}, {"branches": 16, "range_cm-1": [457, 499], "kinetic_energy_percent": {"S": 85, "W": 15}}], "zero_point_energy_meV_per_atom": 32.4, "vibrational_free_energy_meV_per_atom": {"50 K": 31, "100 K": 24, "200 K": -2, "298 K": -38, "600 K": -190, "1000 K": -452}, "vibrational_entropy_J_per_K_mol_atoms": {"50 K": 8.0, "100 K": 17.7, "200 K": 30.9, "298 K": 39.6, "600 K": 56.2, "1000 K": 68.7}, "isochoric_heat_capacity_J_per_K_mol_atoms": {"50 K": 11.2, "100 K": 16.7, "200 K": 21.0, "298 K": 22.8, "600 K": 24.3, "1000 K": 24.7}, "isochoric_specific_heat_at_298_K_J_per_g_K": 0.33, "mean_on_site_force_constant_N_per_m": {"Rb": 27, "W": 569, "S": 151}, "rms_displacement_along_one_axis_at_298_K_Å": {"Rb": 0.164, "W": 0.121, "S": 0.166}, "rms_displacement_along_one_axis_at_0_K_Å": {"Rb": 0.057, "W": 0.037, "S": 0.065}, "rms_displacement_by_axis_at_298_K_Å": {"Rb": {"a": 0.157, "b": 0.166, "c": 0.17}, "W": {"a": 0.123, "b": 0.119, "c": 0.122}, "S": {"a": 0.158, "b": 0.166, "c": 0.174}}}, "structure": {"cell": {"a": 9.624, "b": 6.993, "c": 12.384}, "sites": [["Rb", "4c", 0.0412, 0.25, 0.1664], ["Rb", "4c", 0.3404, 0.25, 0.8908], ["W", "4c", 0.2517, 0.25, 0.5727], ["S", "4c", 0.213, 0.25, 0.3984], ["S", "4c", 0.4764, 0.25, 0.6075], ["S", "8d", 0.1549, 0.503, 0.6438]], "relaxed_in": "r²SCAN+rVV10", "starting_structure": "a measured one from the Crystallography Open Database"}, "ground_state": {"method": "r²SCAN+rVV10", "program": "dft", "energy_above_hull_meV_per_atom": 0, "magnetic_order": "none"}, "notes_on_the_results": {"notes": ["The zone's boundary is listed only where a wave doubles the cell. The softest mode there has 40% of its kinetic energy on W, 32% on Rb and 28% on S, and moves the atoms mostly along b."]}, "run_times": {"this_property": ["r²SCAN+rVV10 single point, 110 runs: from 15 s (28 atoms, 32 k-points) to 49 s (56 atoms, 16 k-points) on 16 vCPUs (AMD EPYC), summing to 65 min.", "r²SCAN DFPT permittivity and Born charges with their ground state (28 atoms, 24 k-points, further k-points of its own for the field's response): 44 s on 16 vCPUs (AMD EPYC).", "phonopy, phonon spectrum and thermal properties from given force constants (28 atoms): 5 s on 4 vCPUs (AMD EPYC).", "phonopy, phonon density of states from given force constants (28 atoms): 3 s on 4 vCPUs (AMD EPYC).", "phonopy, phonon dispersion from given force constants (28 atoms): 2 s on 4 vCPUs (AMD EPYC).", "Together these used 18 vCPU-hours."]}}